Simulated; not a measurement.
{"formula": "Mg11Mn2O13", "space_group": "Immm", "property": "magnetic ground state among collinear orders", "method": {"name": "r²SCAN+U (U = 1.7 eV on Mn)", "program": "dft", "known_error": "On oxides and halides with a U in our tests, it told rightly whether a magnet has a net moment or is an antiferromagnet in 158 of 184, missed measured ordered moments by 0.3 μB on average, and gave an order to 10 of 11 that really have none. Its competing phases and elements may have used one too. Put on one zero, their energies agreed within 0.13 meV per atom in nine of ten, but about one magnetic run in fifty ended in another state."}, "notes": ["The moments are spins alone, and a site's is that within a sphere whose radius is about 0.4 of its atom's shortest bond.", "In our tests on oxides of divalent Mn or Ni, the gap in r²SCAN with a U was mostly too narrow, by up to 1.8 eV."], "caution": "Some of these results are doubtful; see the notes after them.", "values": {"magnetic_order": "antiferromagnetic", "kind_of_order_is_decided_in_this_method": true, "net_moment_μB_per_formula_unit": 0.0, "site_moments_μB": {"Mn": [4.15, -4.15]}, "list_of_orders": [{"order": "the ground state's order (spins opposed in all of the Mn–Mn pairs at 3.00 Å, all at 4.25 Å and all at 12.01 Å)", "energy_meV_per_magnetic_atom": -51}, {"order": "spins opposed in all of the Mn–Mn pairs at 3.00 Å, all at 4.25 Å and none at 12.01 Å", "energy_meV_per_magnetic_atom": -51}, {"order": "spins opposed in half of the Mn–Mn pairs at 3.00 Å, all at 4.25 Å and none at 12.01 Å", "energy_meV_per_magnetic_atom": -38}, {"order": "spins opposed in all of the Mn–Mn pairs at 3.00 Å, none at 4.25 Å and all at 12.01 Å", "energy_meV_per_magnetic_atom": -27}, {"order": "parallel spins", "energy_meV_per_magnetic_atom": 0}]}, "structure": {"cell": {"a": 2.995, "b": 4.248, "c": 39.133}, "sites": [["Mg", "2a", 0, 0, 0], ["Mg", "4i", 0, 0, 0.0755], ["Mg", "4i", 0, 0, 0.2314], ["Mg", "4i", 0, 0, 0.3072], ["Mg", "4i", 0, 0, 0.3861], ["Mg", "4i", 0, 0, 0.4621], ["Mn", "4i", 0, 0, 0.1534], ["O", "2d", 0.5, 0, 0.5], ["O", "4j", 0.5, 0, 0.0377], ["O", "4j", 0.5, 0, 0.1123], ["O", "4j", 0.5, 0, 0.1946], ["O", "4j", 0.5, 0, 0.2695], ["O", "4j", 0.5, 0, 0.3467], ["O", "4j", 0.5, 0, 0.4239]], "relaxed_in": "r²SCAN+U (U = 1.7 eV on Mn)", "starting_structure": "a calculated one from the Materials Project"}, "ground_state": {"method": "r²SCAN+U", "program": "dft", "energy_above_hull_meV_per_atom": 13}, "notes_on_the_results": {"notes": ["By their coarse meshes of k-points, the list's energies can be several meV off.", "Spins are opposed in all of the Mn–Mn pairs at 3.00 Å and in all at 4.25 Å. The pairs that O bridges at over 140° are Mn–O–Mn at 4.25 Å (180°), all opposed.", "This is the lowest state found from 11 collinear starts. The list's distances and energies, per Mn, are from rougher runs with fewer k-points, on the structure relaxed from parallel spins. With the two compared states relaxed and with the full k-points, this state lies 51 meV per Mn below parallel spins. The list leaves out further states, from −27 up."]}}